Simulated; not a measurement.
{"formula": "CrSe3", "space_group": "P2_1/m", "property": "electric field gradients and quadrupole couplings", "method": {"name": "r²SCAN+rVV10", "program": "dft", "known_error": "In our tests on 74 crystals, none a known magnet or with a U, 83 quadrupole couplings lay typically 10% from the measured ones, but small ones can be far off, and in four salts with nearly degenerate d orbitals Fe's Mössbauer splittings were mostly 1.6 to 3 times too large."}, "notes": ["The gradients are for atoms at rest. Vzz is the tensor's principal value of largest size. A coupling is the size of eQVzz/h, for the isotope's tabulated quadrupole moment Q (Stone, IAEA, INDC(NDS)-0833, 2021). A site's number counts its element's sites in the structure's order.", "The gradients are those of the magnetic state, whose order, uneven filling of the orbitals or slight distortion can give a site a gradient or an asymmetry that the structure's symmetry forbids. Where it makes a site's atoms differ, the largest is given. An NQR line leaves out the hyperfine field of that order, which would split it.", "The remaining notes are on the crystal's structure and ground state.", "r²SCAN+rVV10 can choose the wrong magnetic order, or give one to a crystal that really has none."], "caution": "The crystal's structure or ground state is in some doubt; see the notes after the results.", "values": {"sites": {"Cr": {"Vzz_1e21_V_per_m2": -1.88, "asymmetry": 0.41, "Vzz_axis": "at 44° to its shortest bond (to Se)", "isotope": "53Cr", "quadrupole_coupling_size_MHz": 6.81, "highest_NQR_line_MHz": 3.5}, "Se1": {"Vzz_1e21_V_per_m2": 39.3, "asymmetry": 0.27}, "Se2": {"Vzz_1e21_V_per_m2": 5.19, "asymmetry": 0.71}, "Se3": {"Vzz_1e21_V_per_m2": 39.8, "asymmetry": 0.15}}}, "structure": {"cell": {"a": 6.919, "b": 3.477, "c": 7.61, "beta": 96.18}, "sites": [["Cr", "2e", 0.2029, 0.25, 0.1419], ["Se", "2e", 0.5377, 0.25, 0.7392], ["Se", "2e", 0.8369, 0.25, 0.0944], ["Se", "2e", 0.8294, 0.25, 0.6175]], "relaxed_in": "r²SCAN+rVV10", "starting_structure": "a calculated one from the Open Quantum Materials Database"}, "ground_state": {"method": "r²SCAN+rVV10", "program": "dft", "energy_above_hull_meV_per_atom": 106, "magnetic_order": "antiferromagnetic", "kind_of_order_is_decided_in_this_method": false}, "notes_on_the_results": {"notes": ["By Löwdin's projections, Cr's d orbitals hold 4.86 electrons, and dxy + dx²−y² − (dxz + dyz)/2 − dz² is 0.00, with z along the axis of Vzz. These counts move charge from anions to cations, so they compare only between sites with like neighbours, and to about 0.03 electron. A positive imbalance makes Vzz more positive, but uneven p orbitals, which aren't counted, often outweigh it.", "The remaining notes are on the crystal's structure and ground state.", "The crystal's relaxation moved far from the starting structure.", "Another structure of this formula, one built by analogy with a form of CrTe₃, in space group P2_1/c, lies 102 meV per atom below the crystal.", "The magnetic order is undecided, since the lowest states are too close to rank with confidence.", "Calculated moments can open a gap as narrow as this crystal's in one that is really a metal, as r²SCAN's do in TaSe₂, though a real gap may also be wider."]}, "run_times": {"this_property": ["r²SCAN+rVV10 single point with electric field gradients, 2 runs (16 atoms, spin-polarised): 97 s (240 k-points) and 98 s (540 k-points) on 16 vCPUs.", "r²SCAN+rVV10 single point (16 atoms, 252 k-points, spin-polarised): 47 s on 16 vCPUs (AMD EPYC).", "Together these used 65 vCPU-minutes."]}}